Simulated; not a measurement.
{"formula": "Ag3ReI2Br6", "space_group": "C2/m", "property": "relaxed structure and formation energy", "method": {"name": "r²SCAN+rVV10", "program": "dft"}, "notes": ["A learned potential took the relaxation's first steps, and DFT finished it. No distortion of lower symmetry was looked for, except any that an order of spins or orbitals brings, so the crystal may be unstable against one.", "The values with spin–orbit coupling rest on a further run, with no atom moved and the spins started along c. All the others leave it out.", "The hull is built from a list of measured and predicted phases of these elements, in the same method. Most of those were relaxed by a learned potential and then loosely by DFT, which in a few left the potential's cell as it was.", "In our tests the cohesive energies of 22 transition metals missed by 0.4 eV per atom on average, and a compound carries its elements' errors in proportion.", "The states at the Fermi level are averaged over about 0.1 eV.", "A label such as Ag1 counts that element's sites, in the structure's order.", "Our list of phases has no other structure of this formula, so none was compared.", "Without a U, r²SCAN+rVV10 can turn an insulating oxide or halide with moments into a metal.", "The magnetic orders were compared without spin–orbit coupling, which is strong on Re, and can change which is lowest.", "r²SCAN+rVV10 can give a metal moments that are too large, or that the real one lacks, and can choose the wrong order."], "values": {"formation_energy_eV_per_atom": -0.349, "energy_above_hull_meV_per_atom": 18, "cohesive_energy_eV_per_atom": 2.79, "band_gap_eV": 0.0, "states_at_fermi_level_per_eV_per_atom": 0.37, "unenhanced_sommerfeld_coefficient_mJ_per_K2_per_mol_of_atoms": 0.88, "density_g_per_cm3": 6.04, "volume_Å3_per_atom": 28.5, "magnetic_order": "ferromagnetic", "kind_of_order_is_decided_in_this_method": true, "net_moment_μB_per_formula_unit": 2.0, "formation_energy_with_spin_orbit_eV_per_atom": -0.34, "band_gap_with_spin_orbit_eV": 0.0, "states_at_fermi_level_with_spin_orbit_per_eV_per_atom": 0.39, "dimensions_of_bonding": 3, "is_polar": false, "nearest_neighbours_Å": {"Re–Br": 2.49, "Ag–I": 2.79}, "neighbours": {"Ag1": "2 I at 2.86 Å and 4 Br at 2.91 Å [AgI₂Br₄ octahedron, angles 83 to 97°]", "Ag2": "2 I at 2.79 Å and 4 Br (2 at 2.92 and 2 at 2.94 Å) [AgI₂Br₄ octahedron, angles 74 to 106°]", "Re": "6 Br (2 at 2.49 and 4 at 2.51 Å) [ReBr₆ octahedron]", "I": "3 Ag (2 at 2.79 and 1 at 2.86 Å)", "Br1": "1 Re at 2.49 Å and 2 Ag at 2.92 Å", "Br2": "1 Re at 2.51 Å and 2 Ag at 2.91 and 2.94 Å"}, "shortest_distances_of_other_pairs_Å": {"Ag–Ag": 3.86}, "lowest_mixture_of_other_formulas": [{"formula": "Ag2ReBr6", "space_group": "R-3", "share_of_atoms": 0.75, "formation_energy_eV_per_atom": -0.43, "structure_is_by_analogy": true}, {"formula": "AgI", "space_group": "P6_3mc", "share_of_atoms": 0.167, "formation_energy_eV_per_atom": -0.269, "structure_is_from": "the Materials Project"}, {"formula": "I2", "share_of_atoms": 0.083}], "energy_above_that_mixture_meV_per_atom": 18}, "structure": {"cell": {"a": 14.545, "b": 7.723, "c": 6.096, "beta": 92.69}, "sites": [["Ag", "2a", 0, 0, 0], ["Ag", "4f", 0.25, 0.25, 0.5], ["Re", "2d", 0, 0.5, 0.5], ["I", "4i", 0.1803, 0, 0.2079], ["Br", "4i", 0.3667, 0, 0.742], ["Br", "8j", 0.0775, 0.2691, 0.7312]], "relaxed_in": "r²SCAN+rVV10", "before_relaxation": {"source": "a calculated one from the Alexandria database", "space_group": "C2/m", "cell": {"a": 14.94, "b": 8.028, "c": 6.324, "beta": 97.36}, "sites": [["Ag", "2a", 0, 0, 0], ["Ag", "4f", 0.25, 0.25, 0.5], ["Re", "2d", 0, 0.5, 0.5], ["I", "4i", 0.1758, 0, 0.2233], ["Br", "4i", 0.3732, 0, 0.7234], ["Br", "8j", 0.0801, 0.2774, 0.7321]]}}, "notes_on_the_results": {"notes": ["Through its 2 I and 4 Br, Ag1 shares corners with 8 Ag (Ag–I/Br–Ag 126 to 127°) and 4 Re. Through its 2 I and 4 Br, Ag2 shares edges with 2 Ag and 2 Re, and corners with 4 Ag (Ag–I/Br–Ag 126 to 127°). Through its 6 Br, Re shares edges with 4 Ag, and corners with 4 Ag.", "The formation energy is relative to fcc Ag, hcp Re, solid I₂ and solid Br₂.", "Its Fermi level lies about 0.5 eV below a gap of about 0.4 eV, with 1 hole between them for every 12 atoms."], "on_the_method": {"known_error": "On compounds with a large volume per atom in our tests, it missed measured formation enthalpies by 0.06 eV per atom and volumes by 1.7% on average. Its competing phases and elements may have used any of our builds. Put on one zero, their energies agreed within 0.13 meV per atom in nine of ten, but about one magnetic run in fifty ended in another state."}}, "run_times": {"relaxation_and_ground_state": ["The learned potential PET-MAD, first guess at the structure, which DFT may not use (12 atoms): 9 s on 4 vCPUs (AMD EPYC).", "r²SCAN+rVV10 single point, 2 runs (12 atoms): 18 s (90 k-points, light settings) and 28 s (30 k-points, spin-polarised) on 4 vCPUs (Intel Xeon).", "r²SCAN+rVV10 single point, 22 runs (spin-polarised): from 9 s (12 atoms, 96 k-points, light settings) to 5.0 min (48 atoms, 96 k-points) on 16 vCPUs (Intel Xeon), summing to 17 min.", "r²SCAN+rVV10 relaxation (12 atoms, 120 k-points, spin-polarised, 6 steps): 48 s on 16 vCPUs (Intel Xeon).", "r²SCAN+rVV10 single point with band energies, 3 runs (12 atoms, 384 k-points, spin-polarised): from 35 s (bands at 15 k-points) to 88 s (bands at 183 k-points) on 16 vCPUs (Intel Xeon), summing to 3.0 min.", "r²SCAN+rVV10 single point with density of states (12 atoms, 60 k-points, 480-point k-mesh for the density of states, spin-polarised): 29 s on 16 vCPUs (Intel Xeon).", "r²SCAN+rVV10+SOC single point with density of states (12 atoms, 60 k-points, 480-point k-mesh for the density of states): 80 s on 16 vCPUs (Intel Xeon).", "Together these used 6.0 vCPU-hours."]}}